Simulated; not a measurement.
{"material": "amorphous Ti₀.₇Ta₀.₃O₂.₁₅ on GaN", "family": "amorphous insulators on GaN and silicon carbide", "design": {"channel": "GaN", "host": "Ti", "guest": "Ta", "share": 0.3, "nitrogen": 0}, "what": "one periodic stack of amorphous Ti₀.₇Ta₀.₃O₂.₁₅ and GaN(0001), with two interfaces", "formula": "Ga120Ta10Ti24H18N120O82", "method": "Quenched from the melt with the learned potential PET-MAD, and partly relaxed in r²SCAN with the channel's inner planes held. The barriers use this stack's line-up, HSE06 edges for the channel, and dielectric-dependent PBE0 edges for the vibrating glass. The channel is two mirrored halves, whose backs are capped with hydrogen and face each other across a gap.", "check_against_measurements": {"summary": "Barriers for holes were compared with 18 photoemission values from three groups, mostly of simple oxides on GaN. A change of insulator within one group's values was 0.63 eV off, against 1.03 eV for predicting no change, but among the metal oxides alone it was hardly better than predicting no change. Barriers for electrons failed the same check (1.6 eV off, no better than no change), and oxynitrides, the interface's own dipole and the other properties are unchecked.", "properties": {"barrier for holes": {"bar": "missed, with an error in a change of 0.63 eV, where 0.5 was allowed and predicting no change gives 1.03", "least_change_taken_as_resolved": "0.65 eV"}}, "failed": {"barrier for electrons": "an error in a change of 1.63 eV, against a bar of 0.50 and 1.60 for predicting no change"}}, "known_limit": "Against 12 measured cases on GaN and SiC, ten of this method's conduction edges were within about 0.8 eV, as often high as low. MgO's was about 3 eV too low, and that of an oxide of Al and Ti 1.5 eV too high. So a change in the barrier for electrons between insulators was no better than predicting none.", "caveats": ["By our own rule, a cell is partly crystallised if its cations' strongest Bragg peak is over half a perfect crystal's. Glassy ones have 0.15 to 0.4 of it, and some lie between.", "The hybrid's gaps of these glasses can miss those of real films by about 2 eV either way. Silica's is 9.9 eV against a measured 8.9 (Afanas'ev and Stesmans, 2000), and MgO's barriers on GaN are 2.3 eV for holes and 0.1 for electrons, against a measured 1.2 and 2.8 (Supardan and colleagues, 2019)."], "against_photoemission": "This very pair wasn't compared. In the check's TiO₂ on GaN, the insulator's conduction edge over the channel's valence edge is 0.53 eV above one group's measured value, and the barrier for holes is 0.34 eV above one group's measured value. This design may miss by another amount.", "quench_ps": 14.1, "partly_crystallised": false, "strongest_bragg_peak_of_the_cations": 0.391, "barriers_ev": {"electrons": 0.668, "holes": 1.055}, "r2scan_gap_at_one_k_point_ev": 2.425, "largest_force_left_ev_angstrom": 0.444, "structure_from_learned_potential": {"lattice_angstrom": [[9.567, 5.524, 0.0], [-9.567, 5.524, 0.0], [0.0, 0.0, 46.385]], "sites_fractional": [["Ga", 0.9994, 0.4993, 0.6026], ["Ga", 0.1686, 0.835, 0.6066], ["Ga", 0.0009, 0.0014, 0.604], ["Ga", 0.1631, 0.3319, 0.6033], ["Ga", 0.3305, 0.6686, 0.606], ["Ga", 0.3285, 0.1664, 0.6033], ["Ga", 0.4996, 0.499, 0.606], ["Ga", 0.666, 0.834, 0.6042], ["Ga", 0.4989, 0.005, 0.606], ["Ga", 0.6655, 0.3335, 0.6033], ["Ga", 0.8325, 0.6681, 0.6051], ["Ga", 0.8326, 0.1674, 0.602], ["N", 0.1658, 0.6692, 0.5911], ["N", 0.3325, 0.0003, 0.5911], ["N", 0.1639, 0.1669, 0.5896], ["N", 0.3331, 0.5018, 0.5926], ["N", 0.4987, 0.8366, 0.5925], ["N", 0.4974, 0.3322, 0.5908], ["N", 0.6637, 0.6651, 0.591], ["N", 0.8336, 0.0008, 0.5904], ["N", 0.6645, 0.1668, 0.5902], ["N", 0.8321, 0.5017, 0.5912], ["N", 0.0025, 0.8342, 0.5916], ["N", 0.9986, 0.3327, 0.5891], ["Ga", 0.1671, 0.6678, 0.5491], ["Ga", 0.3332, 0.9995, 0.5491], ["Ga", 0.1661, 0.1664, 0.5482], ["Ga", 0.3338, 0.5007, 0.5496], ["Ga", 0.4997, 0.8341, 0.5496], ["Ga", 0.4995, 0.3333, 0.5488], ["Ga", 0.6662, 0.6661, 0.5491], ["Ga", 0.8336, 0.9999, 0.5485], ["Ga", 0.6657, 0.1662, 0.5484], ["Ga", 0.8332, 0.5006, 0.5488], ["Ga", 0.001, 0.8333, 0.5493], ["Ga", 0.0001, 0.3332, 0.5478], ["N", 0.0, 0.5, 0.5351], ["N", 0.1667, 0.8333, 0.5351], ["N", 0.0, 0.0, 0.5351], ["N", 0.1667, 0.3333, 0.5351], ["N", 0.3333, 0.6667, 0.5351], ["N", 0.3333, 0.1667, 0.5351], ["N", 0.5, 0.5, 0.5351], ["N", 0.6667, 0.8333, 0.5351], ["N", 0.5, 0.0, 0.5351], ["N", 0.6667, 0.3333, 0.5351], ["N", 0.8333, 0.6667, 0.5351], ["N", 0.8333, 0.1667, 0.5351], ["Ga", 0.0, 0.5, 0.4929], ["Ga", 0.1667, 0.8333, 0.4929], ["Ga", 0.0, 0.0, 0.4929], ["Ga", 0.1667, 0.3333, 0.4929], ["Ga", 0.3333, 0.6667, 0.4929], ["Ga", 0.3333, 0.1667, 0.4929], ["Ga", 0.5, 0.5, 0.4929], ["Ga", 0.6667, 0.8333, 0.4929], ["Ga", 0.5, 0.0, 0.4929], ["Ga", 0.6667, 0.3333, 0.4929], ["Ga", 0.8333, 0.6667, 0.4929], ["Ga", 0.8333, 0.1667, 0.4929], ["N", 0.1667, 0.6667, 0.4791], ["N", 0.3333, 1.0, 0.4791], ["N", 0.1667, 0.1667, 0.4791], ["N", 0.3333, 0.5, 0.4791], ["N", 0.5, 0.8333, 0.4791], ["N", 0.5, 0.3333, 0.4791], ["N", 0.6667, 0.6667, 0.4791], ["N", 0.8333, 1.0, 0.4791], ["N", 0.6667, 0.1667, 0.4791], ["N", 0.8333, 0.5, 0.4791], ["N", 0.0, 0.8333, 0.4791], ["N", 1.0, 0.3333, 0.4791], ["Ga", 0.1667, 0.6667, 0.4369], ["Ga", 0.3333, 1.0, 0.4369], ["Ga", 0.1667, 0.1667, 0.4369], ["Ga", 0.3333, 0.5, 0.4369], ["Ga", 0.5, 0.8333, 0.4369], ["Ga", 0.5, 0.3333, 0.4369], ["Ga", 0.6667, 0.6667, 0.4369], ["Ga", 0.8333, 1.0, 0.4369], ["Ga", 0.6667, 0.1667, 0.4369], ["Ga", 0.8333, 0.5, 0.4369], ["Ga", 0.0, 0.8333, 0.4369], ["Ga", 1.0, 0.3333, 0.4369], ["N", 0.0, 0.5, 0.4231], ["N", 0.1667, 0.8333, 0.4231], ["N", 0.0, 0.0, 0.4231], ["N", 0.1667, 0.3333, 0.4231], ["N", 0.3333, 0.6667, 0.4231], ["N", 0.3333, 0.1667, 0.4231], ["N", 0.5, 0.5, 0.4231], ["N", 0.6667, 0.8333, 0.4231], ["N", 0.5, 0.0, 0.4231], ["N", 0.6667, 0.3333, 0.4231], ["N", 0.8333, 0.6667, 0.4231], ["N", 0.8333, 0.1667, 0.4231], ["Ga", 0.0, 0.5, 0.3809], ["Ga", 0.1667, 0.8333, 0.3809], ["Ga", 0.0, 0.0, 0.3809], ["Ga", 0.1667, 0.3333, 0.3809], ["Ga", 0.3333, 0.6667, 0.3809], ["Ga", 0.3333, 0.1667, 0.3809], ["Ga", 0.5, 0.5, 0.3809], ["Ga", 0.6667, 0.8333, 0.3809], ["Ga", 0.5, 0.0, 0.3809], ["Ga", 0.6667, 0.3333, 0.3809], ["Ga", 0.8333, 0.6667, 0.3809], ["Ga", 0.8333, 0.1667, 0.3809], ["N", 0.1667, 0.6667, 0.3671], ["N", 0.3333, 1.0, 0.3671], ["N", 0.1667, 0.1667, 0.3671], ["N", 0.3333, 0.5, 0.3671], ["N", 0.5, 0.8333, 0.3671], ["N", 0.5, 0.3333, 0.3671], ["N", 0.6667, 0.6667, 0.3671], ["N", 0.8333, 1.0, 0.3671], ["N", 0.6667, 0.1667, 0.3671], ["N", 0.8333, 0.5, 0.3671], ["N", 0.0, 0.8333, 0.3671], ["N", 1.0, 0.3333, 0.3671], ["H", 0.3333, 1.0, 0.3451], ["H", 0.1667, 0.1667, 0.3451], ["H", 0.3333, 0.5, 0.3451], ["H", 0.5, 0.8333, 0.3451], ["H", 0.6667, 0.6667, 0.3451], ["H", 0.6667, 0.1667, 0.3451], ["H", 0.8333, 0.5, 0.3451], ["H", 0.0, 0.8333, 0.3451], ["H", 1.0, 0.3333, 0.3451], ["Ga", 0.9994, 0.5023, 0.0001], ["Ga", 0.1631, 0.835, 0.0004], ["Ga", 0.0018, 0.0038, 0.0002], ["Ga", 0.1629, 0.3336, 0.9995], ["Ga", 0.3315, 0.673, 0.9991], ["Ga", 0.3321, 0.173, 0.9996], ["Ga", 0.5021, 0.5058, 0.0003], ["Ga", 0.6622, 0.8354, 0.0006], ["Ga", 0.4987, 0.0012, 0.0004], ["Ga", 0.6634, 0.3346, 0.9992], ["Ga", 0.8326, 0.6746, 0.9992], ["Ga", 0.8322, 0.1697, 0.0005], ["N", 0.1643, 0.6688, 0.0142], ["N", 0.3311, 0.0043, 0.0127], ["N", 0.1665, 0.1708, 0.0145], ["N", 0.3316, 0.5034, 0.012], ["N", 0.4967, 0.8345, 0.015], ["N", 0.4989, 0.3372, 0.0142], ["N", 0.6662, 0.6708, 0.0146], ["N", 0.8324, 0.002, 0.0131], ["N", 0.6653, 0.1698, 0.0137], ["N", 0.8315, 0.504, 0.0121], ["N", 0.9988, 0.8365, 0.0147], ["N", 0.9991, 0.3365, 0.0145], ["Ga", 0.1667, 0.6669, 0.0558], ["Ga", 0.3329, 0.0007, 0.0554], ["Ga", 0.1669, 0.1673, 0.056], ["Ga", 0.3331, 0.5006, 0.055], ["Ga", 0.4994, 0.8331, 0.0562], ["Ga", 0.4999, 0.3338, 0.0558], ["Ga", 0.667, 0.6672, 0.056], ["Ga", 0.8333, 0.0001, 0.0555], ["Ga", 0.6666, 0.1672, 0.0557], ["Ga", 0.8331, 0.5007, 0.0551], ["Ga", 0.9998, 0.8336, 0.056], ["Ga", 0.0003, 0.3339, 0.056], ["N", 0.0, 0.5, 0.0698], ["N", 0.1667, 0.8333, 0.0698], ["N", 0.0, 0.0, 0.0698], ["N", 0.1667, 0.3333, 0.0698], ["N", 0.3333, 0.6667, 0.0698], ["N", 0.3333, 0.1667, 0.0698], ["N", 0.5, 0.5, 0.0698], ["N", 0.6667, 0.8333, 0.0698], ["N", 0.5, 0.0, 0.0698], ["N", 0.6667, 0.3333, 0.0698], ["N", 0.8333, 0.6667, 0.0698], ["N", 0.8333, 0.1667, 0.0698], ["Ga", 0.0, 0.5, 0.112], ["Ga", 0.1667, 0.8333, 0.112], ["Ga", 0.0, 0.0, 0.112], ["Ga", 0.1667, 0.3333, 0.112], ["Ga", 0.3333, 0.6667, 0.112], ["Ga", 0.3333, 0.1667, 0.112], ["Ga", 0.5, 0.5, 0.112], ["Ga", 0.6667, 0.8333, 0.112], ["Ga", 0.5, 0.0, 0.112], ["Ga", 0.6667, 0.3333, 0.112], ["Ga", 0.8333, 0.6667, 0.112], ["Ga", 0.8333, 0.1667, 0.112], ["N", 0.1667, 0.6667, 0.1258], ["N", 0.3333, 1.0, 0.1258], ["N", 0.1667, 0.1667, 0.1258], ["N", 0.3333, 0.5, 0.1258], ["N", 0.5, 0.8333, 0.1258], ["N", 0.5, 0.3333, 0.1258], ["N", 0.6667, 0.6667, 0.1258], ["N", 0.8333, 1.0, 0.1258], ["N", 0.6667, 0.1667, 0.1258], ["N", 0.8333, 0.5, 0.1258], ["N", 0.0, 0.8333, 0.1258], ["N", 1.0, 0.3333, 0.1258], ["Ga", 0.1667, 0.6667, 0.168], ["Ga", 0.3333, 1.0, 0.168], ["Ga", 0.1667, 0.1667, 0.168], ["Ga", 0.3333, 0.5, 0.168], ["Ga", 0.5, 0.8333, 0.168], ["Ga", 0.5, 0.3333, 0.168], ["Ga", 0.6667, 0.6667, 0.168], ["Ga", 0.8333, 1.0, 0.168], ["Ga", 0.6667, 0.1667, 0.168], ["Ga", 0.8333, 0.5, 0.168], ["Ga", 0.0, 0.8333, 0.168], ["Ga", 1.0, 0.3333, 0.168], ["N", 0.0, 0.5, 0.1818], ["N", 0.1667, 0.8333, 0.1818], ["N", 0.0, 0.0, 0.1818], ["N", 0.1667, 0.3333, 0.1818], ["N", 0.3333, 0.6667, 0.1818], ["N", 0.3333, 0.1667, 0.1818], ["N", 0.5, 0.5, 0.1818], ["N", 0.6667, 0.8333, 0.1818], ["N", 0.5, 0.0, 0.1818], ["N", 0.6667, 0.3333, 0.1818], ["N", 0.8333, 0.6667, 0.1818], ["N", 0.8333, 0.1667, 0.1818], ["Ga", 0.0, 0.5, 0.224], ["Ga", 0.1667, 0.8333, 0.224], ["Ga", 0.0, 0.0, 0.224], ["Ga", 0.1667, 0.3333, 0.224], ["Ga", 0.3333, 0.6667, 0.224], ["Ga", 0.3333, 0.1667, 0.224], ["Ga", 0.5, 0.5, 0.224], ["Ga", 0.6667, 0.8333, 0.224], ["Ga", 0.5, 0.0, 0.224], ["Ga", 0.6667, 0.3333, 0.224], ["Ga", 0.8333, 0.6667, 0.224], ["Ga", 0.8333, 0.1667, 0.224], ["N", 0.1667, 0.6667, 0.2378], ["N", 0.3333, 1.0, 0.2378], ["N", 0.1667, 0.1667, 0.2378], ["N", 0.3333, 0.5, 0.2378], ["N", 0.5, 0.8333, 0.2378], ["N", 0.5, 0.3333, 0.2378], ["N", 0.6667, 0.6667, 0.2378], ["N", 0.8333, 1.0, 0.2378], ["N", 0.6667, 0.1667, 0.2378], ["N", 0.8333, 0.5, 0.2378], ["N", 0.0, 0.8333, 0.2378], ["N", 1.0, 0.3333, 0.2378], ["H", 0.3333, 1.0, 0.2598], ["H", 0.1667, 0.1667, 0.2598], ["H", 0.3333, 0.5, 0.2598], ["H", 0.5, 0.8333, 0.2598], ["H", 0.6667, 0.6667, 0.2598], ["H", 0.6667, 0.1667, 0.2598], ["H", 0.8333, 0.5, 0.2598], ["H", 0.0, 0.8333, 0.2598], ["H", 1.0, 0.3333, 0.2598], ["O", 0.5485, 0.7448, 0.9129], ["O", 0.5751, 0.5903, 0.8595], ["O", 0.2075, 0.8499, 0.6468], ["Ti", 0.6829, 0.1704, 0.6651], ["Ta", 0.4811, 0.4108, 0.8774], ["Ti", 0.9604, 0.3386, 0.8251], ["O", 0.3423, 0.6678, 0.7097], ["O", 0.9817, 0.164, 0.6865], ["Ti", 0.3238, 0.0176, 0.6687], ["O", 0.3204, 0.683, 0.6453], ["O", 0.1981, 0.7258, 0.8381], ["O", 0.6646, 0.6285, 0.7466], ["Ta", 0.5555, 0.4539, 0.765], ["Ta", 0.6302, 0.0251, 0.8233], ["O", 0.6042, 0.5224, 0.9111], ["O", 0.0397, 0.7264, 0.9134], ["O", 0.5074, 0.0523, 0.646], ["Ti", 0.8281, 0.0432, 0.7079], ["O", 0.0495, 0.3807, 0.8592], ["O", 0.3396, 0.2183, 0.96], ["O", 0.1283, 0.5099, 0.914], ["O", 0.5917, 0.0246, 0.9091], ["O", 0.0159, 0.4751, 0.641], ["O", 0.4077, 0.4256, 0.7315], ["Ti", 0.0861, 0.0144, 0.7734], ["O", 0.8384, 0.1571, 0.8237], ["O", 0.0183, 0.4991, 0.9599], ["Ta", 0.9806, 0.3304, 0.9363], ["Ta", 0.2304, 0.8188, 0.8016], ["Ta", 0.2314, 0.7028, 0.6774], ["O", 0.1258, 0.3663, 0.7397], ["O", 0.3526, 0.5937, 0.7628], ["O", 0.6051, 0.8436, 0.7451], ["O", 0.1301, 0.0274, 0.9137], ["O", 0.1353, 0.3088, 0.96], ["O", 0.8517, 0.1986, 0.9615], ["Ti", 0.4951, 0.8683, 0.9342], ["Ti", 0.7138, 0.7903, 0.7682], ["Ti", 0.8894, 0.5003, 0.7804], ["O", 0.0441, 0.6471, 0.6897], ["O", 0.1254, 0.2905, 0.6422], ["O", 0.0414, 0.0146, 0.9614], ["Ti", 0.6545, 0.1946, 0.8964], ["O", 0.9122, 0.3472, 0.78], ["Ta", 0.1693, 0.6842, 0.9333], ["O", 0.1551, 0.4793, 0.686], ["O", 0.8766, 0.5131, 0.7417], ["O", 0.6939, 0.4423, 0.7893], ["O", 0.6513, 0.1753, 0.8555], ["O", 0.5087, 0.2875, 0.745], ["O", 0.421, 0.9192, 0.8196], ["O", 0.1291, 0.8077, 0.9611], ["O", 0.5357, 0.5228, 0.9606], ["Ti", 0.4177, 0.7604, 0.7449], ["O", 0.6809, 0.0571, 0.6932], ["O", 0.5013, 0.9829, 0.9618], ["O", 0.8455, 0.3387, 0.6874], ["Ti", 0.1838, 0.1921, 0.9338], ["O", 0.542, 0.2771, 0.902], ["O", 0.1336, 0.4006, 0.8033], ["O", 0.4058, 0.4035, 0.791], ["O", 0.6656, 0.3307, 0.644], ["O", 0.3138, 0.6083, 0.8757], ["O", 0.6319, 0.3304, 0.96], ["O", 0.8538, 0.4272, 0.8262], ["Ti", 0.3512, 0.2302, 0.7204], ["O", 0.8337, 0.8181, 0.9138], ["Ti", 0.1859, 0.4179, 0.8836], ["Ti", 0.8743, 0.5072, 0.7027], ["O", 0.3442, 0.3295, 0.9132], ["O", 0.5076, 0.4721, 0.6453], ["O", 0.6947, 0.8433, 0.6431], ["O", 0.3063, 0.3756, 0.8625], ["Ti", 0.319, 0.5041, 0.7985], ["Ti", 0.0087, 0.3459, 0.6647], ["O", 0.6381, 0.6608, 0.7981], ["O", 0.8344, 0.7222, 0.9608], ["O", 0.836, 0.3008, 0.9094], ["O", 0.6306, 0.8175, 0.9614], ["Ti", 0.5111, 0.3563, 0.9396], ["O", 0.8263, 0.8424, 0.8412], ["O", 0.8384, 0.6913, 0.6444], ["O", 0.0542, 0.6577, 0.7885], ["O", 0.073, 0.2567, 0.9098], ["O", 0.5325, 0.3364, 0.8456], ["O", 0.9042, 0.8794, 0.7656], ["O", 0.2031, 0.0512, 0.6907], ["O", 0.9949, 0.9925, 0.6449], ["Ti", 0.6578, 0.3099, 0.8255], ["O", 0.5753, 0.8739, 0.8537], ["O", 0.6088, 0.1647, 0.8016], ["O", 0.3193, 0.701, 0.9599], ["O", 0.8244, 0.8815, 0.6989], ["O", 0.336, 0.8867, 0.693], ["Ta", 0.648, 0.7519, 0.8352], ["O", 0.3255, 0.8286, 0.7659], ["Ti", 0.832, 0.8357, 0.6607], ["Ti", 0.2697, 0.4606, 0.7165], ["Ta", 0.0017, 0.8572, 0.9333], ["O", 0.8755, 0.1152, 0.7443], ["O", 0.7173, 0.5092, 0.692], ["Ti", 0.3642, 0.7476, 0.8523], ["O", 0.0634, 0.1508, 0.7868], ["O", 0.399, 0.653, 0.8222], ["O", 0.6664, 0.9024, 0.8011], ["O", 0.2149, 0.1083, 0.7448], ["O", 0.3251, 0.8096, 0.9119], ["O", 0.4688, 0.2182, 0.6881], ["O", 0.2868, 0.1444, 0.6423], ["Ta", 0.6603, 0.6971, 0.9336], ["Ti", 0.5768, 0.3923, 0.668], ["O", 0.26, 0.3052, 0.6932], ["Ti", 0.1444, 0.1556, 0.6676], ["Ti", 0.0027, 0.2535, 0.7665], ["O", 0.1742, 0.9503, 0.7986], ["O", 0.8194, 0.1838, 0.642]]}, "structure_after_r2scan": {"lattice_angstrom": [[9.567, 5.524, 0.0], [-9.567, 5.524, 0.0], [0.0, 0.0, 46.385]], "sites_fractional": [["Ga", 0.0023, 0.4973, 0.6045], ["Ga", 0.1689, 0.8341, 0.6051], ["Ga", 0.0017, 0.9997, 0.6042], ["Ga", 0.1646, 0.3296, 0.6041], ["Ga", 0.3315, 0.6663, 0.6064], ["Ga", 0.3304, 0.165, 0.6036], ["Ga", 0.5017, 0.4965, 0.6067], ["Ga", 0.6676, 0.8319, 0.6047], ["Ga", 0.5004, 0.0029, 0.6058], ["Ga", 0.667, 0.3314, 0.6038], ["Ga", 0.8342, 0.6668, 0.6056], ["Ga", 0.8337, 0.1656, 0.6027], ["N", 0.1667, 0.6665, 0.5913], ["N", 0.3351, 0.0002, 0.5907], ["N", 0.1653, 0.1651, 0.5898], ["N", 0.3346, 0.4995, 0.593], ["N", 0.4998, 0.834, 0.5927], ["N", 0.4997, 0.3309, 0.591], ["N", 0.6651, 0.6632, 0.5913], ["N", 0.8346, 0.9992, 0.5906], ["N", 0.6663, 0.1652, 0.5904], ["N", 0.8351, 0.4999, 0.592], ["N", 0.0022, 0.8328, 0.5912], ["N", 0.0003, 0.3314, 0.5898], ["Ga", 0.1669, 0.667, 0.5492], ["Ga", 0.3338, 1.0, 0.5489], ["Ga", 0.1662, 0.1663, 0.5484], ["Ga", 0.3341, 0.5003, 0.5498], ["Ga", 0.4999, 0.8337, 0.5497], ["Ga", 0.4998, 0.3333, 0.549], ["Ga", 0.6663, 0.6658, 0.5493], ["Ga", 0.8338, 0.9998, 0.5487], ["Ga", 0.666, 0.1661, 0.5486], ["Ga", 0.834, 0.5005, 0.5493], ["Ga", 0.0005, 0.8332, 0.5491], ["Ga", 0.0003, 0.3332, 0.5483], ["N", 0.0, 0.5, 0.5351], ["N", 0.1667, 0.8333, 0.5351], ["N", 0.0, 0.0, 0.5351], ["N", 0.1667, 0.3333, 0.5351], ["N", 0.3333, 0.6667, 0.5351], ["N", 0.3333, 0.1667, 0.5351], ["N", 0.5, 0.5, 0.5351], ["N", 0.6667, 0.8333, 0.5351], ["N", 0.5, 0.0, 0.5351], ["N", 0.6667, 0.3333, 0.5351], ["N", 0.8333, 0.6667, 0.5351], ["N", 0.8333, 0.1667, 0.5351], ["Ga", 0.0, 0.5, 0.4929], ["Ga", 0.1667, 0.8333, 0.4929], ["Ga", 0.0, 0.0, 0.4929], ["Ga", 0.1667, 0.3333, 0.4929], ["Ga", 0.3333, 0.6667, 0.4929], ["Ga", 0.3333, 0.1667, 0.4929], ["Ga", 0.5, 0.5, 0.4929], ["Ga", 0.6667, 0.8333, 0.4929], ["Ga", 0.5, 0.0, 0.4929], ["Ga", 0.6667, 0.3333, 0.4929], ["Ga", 0.8333, 0.6667, 0.4929], ["Ga", 0.8333, 0.1667, 0.4929], ["N", 0.1667, 0.6667, 0.4791], ["N", 0.3333, 1.0, 0.4791], ["N", 0.1667, 0.1667, 0.4791], ["N", 0.3333, 0.5, 0.4791], ["N", 0.5, 0.8333, 0.4791], ["N", 0.5, 0.3333, 0.4791], ["N", 0.6667, 0.6667, 0.4791], ["N", 0.8333, 1.0, 0.4791], ["N", 0.6667, 0.1667, 0.4791], ["N", 0.8333, 0.5, 0.4791], ["N", 0.0, 0.8333, 0.4791], ["N", 1.0, 0.3333, 0.4791], ["Ga", 0.1667, 0.6667, 0.4369], ["Ga", 0.3333, 1.0, 0.4369], ["Ga", 0.1667, 0.1667, 0.4369], ["Ga", 0.3333, 0.5, 0.4369], ["Ga", 0.5, 0.8333, 0.4369], ["Ga", 0.5, 0.3333, 0.4369], ["Ga", 0.6667, 0.6667, 0.4369], ["Ga", 0.8333, 1.0, 0.4369], ["Ga", 0.6667, 0.1667, 0.4369], ["Ga", 0.8333, 0.5, 0.4369], ["Ga", 0.0, 0.8333, 0.4369], ["Ga", 1.0, 0.3333, 0.4369], ["N", 0.0, 0.5, 0.4231], ["N", 0.1667, 0.8333, 0.4231], ["N", 0.0, 0.0, 0.4231], ["N", 0.1667, 0.3333, 0.4231], ["N", 0.3333, 0.6667, 0.4231], ["N", 0.3333, 0.1667, 0.4231], ["N", 0.5, 0.5, 0.4231], ["N", 0.6667, 0.8333, 0.4231], ["N", 0.5, 0.0, 0.4231], ["N", 0.6667, 0.3333, 0.4231], ["N", 0.8333, 0.6667, 0.4231], ["N", 0.8333, 0.1667, 0.4231], ["Ga", 0.0, 0.5, 0.3809], ["Ga", 0.1667, 0.8333, 0.3809], ["Ga", 0.0, 0.0, 0.3809], ["Ga", 0.1667, 0.3333, 0.3809], ["Ga", 0.3333, 0.6667, 0.3809], ["Ga", 0.3333, 0.1667, 0.3809], ["Ga", 0.5, 0.5, 0.3809], ["Ga", 0.6667, 0.8333, 0.3809], ["Ga", 0.5, 0.0, 0.3809], ["Ga", 0.6667, 0.3333, 0.3809], ["Ga", 0.8333, 0.6667, 0.3809], ["Ga", 0.8333, 0.1667, 0.3809], ["N", 0.1667, 0.6667, 0.3671], ["N", 0.3333, 1.0, 0.3671], ["N", 0.1667, 0.1667, 0.3671], ["N", 0.3333, 0.5, 0.3671], ["N", 0.5, 0.8333, 0.3671], ["N", 0.5, 0.3333, 0.3671], ["N", 0.6667, 0.6667, 0.3671], ["N", 0.8333, 1.0, 0.3671], ["N", 0.6667, 0.1667, 0.3671], ["N", 0.8333, 0.5, 0.3671], ["N", 0.0, 0.8333, 0.3671], ["N", 1.0, 0.3333, 0.3671], ["H", 0.3333, 1.0, 0.3451], ["H", 0.1667, 0.1667, 0.3451], ["H", 0.3333, 0.5, 0.3451], ["H", 0.5, 0.8333, 0.3451], ["H", 0.6667, 0.6667, 0.3451], ["H", 0.6667, 0.1667, 0.3451], ["H", 0.8333, 0.5, 0.3451], ["H", 0.0, 0.8333, 0.3451], ["H", 1.0, 0.3333, 0.3451], ["Ga", 0.0007, 0.5001, 1.0], ["Ga", 0.1643, 0.8325, 1.0], ["Ga", 0.0028, 0.0024, 0.0001], ["Ga", 0.1637, 0.3323, 0.9999], ["Ga", 0.3326, 0.6707, 0.9997], ["Ga", 0.3331, 0.1724, 0.999], ["Ga", 0.5033, 0.5047, 0.0004], ["Ga", 0.6637, 0.8336, 0.0007], ["Ga", 0.4996, 0.9992, 0.0002], ["Ga", 0.6645, 0.3334, 0.9998], ["Ga", 0.8342, 0.673, 0.9997], ["Ga", 0.8332, 0.168, 0.0011], ["N", 0.1652, 0.6672, 0.0142], ["N", 0.332, 0.0034, 0.0122], ["N", 0.1679, 0.169, 0.0142], ["N", 0.333, 0.5018, 0.0123], ["N", 0.4983, 0.8331, 0.015], ["N", 0.4993, 0.3355, 0.014], ["N", 0.6677, 0.6693, 0.0146], ["N", 0.8339, 0.0003, 0.0132], ["N", 0.6657, 0.1681, 0.0137], ["N", 0.833, 0.5024, 0.0121], ["N", 0.001, 0.836, 0.0144], ["N", 1.0, 0.3352, 0.0147], ["Ga", 0.1666, 0.6667, 0.0559], ["Ga", 0.3329, 0.0007, 0.0552], ["Ga", 0.1671, 0.167, 0.0559], ["Ga", 0.3332, 0.5004, 0.0552], ["Ga", 0.4996, 0.833, 0.0563], ["Ga", 0.4996, 0.3334, 0.0558], ["Ga", 0.667, 0.6671, 0.0561], ["Ga", 0.8336, 0.9998, 0.0557], ["Ga", 0.6664, 0.1669, 0.0558], ["Ga", 0.8334, 0.5006, 0.0552], ["Ga", 0.0002, 0.8337, 0.056], ["Ga", 0.0005, 0.3339, 0.0562], ["N", 0.0, 0.5, 0.0698], ["N", 0.1667, 0.8333, 0.0698], ["N", 0.0, 0.0, 0.0698], ["N", 0.1667, 0.3333, 0.0698], ["N", 0.3333, 0.6667, 0.0698], ["N", 0.3333, 0.1667, 0.0698], ["N", 0.5, 0.5, 0.0698], ["N", 0.6667, 0.8333, 0.0698], ["N", 0.5, 0.0, 0.0698], ["N", 0.6667, 0.3333, 0.0698], ["N", 0.8333, 0.6667, 0.0698], ["N", 0.8333, 0.1667, 0.0698], ["Ga", 0.0, 0.5, 0.112], ["Ga", 0.1667, 0.8333, 0.112], ["Ga", 0.0, 0.0, 0.112], ["Ga", 0.1667, 0.3333, 0.112], ["Ga", 0.3333, 0.6667, 0.112], ["Ga", 0.3333, 0.1667, 0.112], ["Ga", 0.5, 0.5, 0.112], ["Ga", 0.6667, 0.8333, 0.112], ["Ga", 0.5, 0.0, 0.112], ["Ga", 0.6667, 0.3333, 0.112], ["Ga", 0.8333, 0.6667, 0.112], ["Ga", 0.8333, 0.1667, 0.112], ["N", 0.1667, 0.6667, 0.1258], ["N", 0.3333, 1.0, 0.1258], ["N", 0.1667, 0.1667, 0.1258], ["N", 0.3333, 0.5, 0.1258], ["N", 0.5, 0.8333, 0.1258], ["N", 0.5, 0.3333, 0.1258], ["N", 0.6667, 0.6667, 0.1258], ["N", 0.8333, 1.0, 0.1258], ["N", 0.6667, 0.1667, 0.1258], ["N", 0.8333, 0.5, 0.1258], ["N", 0.0, 0.8333, 0.1258], ["N", 1.0, 0.3333, 0.1258], ["Ga", 0.1667, 0.6667, 0.168], ["Ga", 0.3333, 1.0, 0.168], ["Ga", 0.1667, 0.1667, 0.168], ["Ga", 0.3333, 0.5, 0.168], ["Ga", 0.5, 0.8333, 0.168], ["Ga", 0.5, 0.3333, 0.168], ["Ga", 0.6667, 0.6667, 0.168], ["Ga", 0.8333, 1.0, 0.168], ["Ga", 0.6667, 0.1667, 0.168], ["Ga", 0.8333, 0.5, 0.168], ["Ga", 0.0, 0.8333, 0.168], ["Ga", 1.0, 0.3333, 0.168], ["N", 0.0, 0.5, 0.1818], ["N", 0.1667, 0.8333, 0.1818], ["N", 0.0, 0.0, 0.1818], ["N", 0.1667, 0.3333, 0.1818], ["N", 0.3333, 0.6667, 0.1818], ["N", 0.3333, 0.1667, 0.1818], ["N", 0.5, 0.5, 0.1818], ["N", 0.6667, 0.8333, 0.1818], ["N", 0.5, 0.0, 0.1818], ["N", 0.6667, 0.3333, 0.1818], ["N", 0.8333, 0.6667, 0.1818], ["N", 0.8333, 0.1667, 0.1818], ["Ga", 0.0, 0.5, 0.224], ["Ga", 0.1667, 0.8333, 0.224], ["Ga", 0.0, 0.0, 0.224], ["Ga", 0.1667, 0.3333, 0.224], ["Ga", 0.3333, 0.6667, 0.224], ["Ga", 0.3333, 0.1667, 0.224], ["Ga", 0.5, 0.5, 0.224], ["Ga", 0.6667, 0.8333, 0.224], ["Ga", 0.5, 0.0, 0.224], ["Ga", 0.6667, 0.3333, 0.224], ["Ga", 0.8333, 0.6667, 0.224], ["Ga", 0.8333, 0.1667, 0.224], ["N", 0.1667, 0.6667, 0.2378], ["N", 0.3333, 1.0, 0.2378], ["N", 0.1667, 0.1667, 0.2378], ["N", 0.3333, 0.5, 0.2378], ["N", 0.5, 0.8333, 0.2378], ["N", 0.5, 0.3333, 0.2378], ["N", 0.6667, 0.6667, 0.2378], ["N", 0.8333, 1.0, 0.2378], ["N", 0.6667, 0.1667, 0.2378], ["N", 0.8333, 0.5, 0.2378], ["N", 0.0, 0.8333, 0.2378], ["N", 1.0, 0.3333, 0.2378], ["H", 0.3333, 1.0, 0.2598], ["H", 0.1667, 0.1667, 0.2598], ["H", 0.3333, 0.5, 0.2598], ["H", 0.5, 0.8333, 0.2598], ["H", 0.6667, 0.6667, 0.2598], ["H", 0.6667, 0.1667, 0.2598], ["H", 0.8333, 0.5, 0.2598], ["H", 0.0, 0.8333, 0.2598], ["H", 1.0, 0.3333, 0.2598], ["O", 0.5481, 0.7337, 0.9135], ["O", 0.5908, 0.5763, 0.8586], ["O", 0.2054, 0.8534, 0.6444], ["Ti", 0.685, 0.1605, 0.6661], ["Ta", 0.4925, 0.4011, 0.8767], ["Ti", 0.969, 0.3115, 0.8288], ["O", 0.3539, 0.6569, 0.7095], ["O", 0.9871, 0.1586, 0.6873], ["Ti", 0.325, 0.9968, 0.6674], ["O", 0.3178, 0.6718, 0.6459], ["O", 0.204, 0.6771, 0.8383], ["O", 0.6795, 0.5854, 0.7455], ["Ta", 0.5546, 0.4134, 0.7646], ["Ta", 0.6353, 0.001, 0.8266], ["O", 0.6058, 0.5118, 0.9115], ["O", 0.0387, 0.7101, 0.9134], ["O", 0.5089, 0.041, 0.646], ["Ti", 0.8357, 0.0366, 0.7088], ["O", 0.0695, 0.3542, 0.8615], ["O", 0.3395, 0.2166, 0.9585], ["O", 0.1361, 0.4932, 0.9148], ["O", 0.595, 0.0139, 0.9102], ["O", 0.027, 0.4717, 0.6428], ["O", 0.4212, 0.3926, 0.7313], ["Ti", 0.096, 0.9802, 0.7734], ["O", 0.8438, 0.1316, 0.8295], ["O", 0.0181, 0.4901, 0.9598], ["Ta", 0.9771, 0.3181, 0.9366], ["Ta", 0.2349, 0.7814, 0.8031], ["Ta", 0.2319, 0.6756, 0.6798], ["O", 0.1368, 0.3318, 0.742], ["O", 0.3688, 0.5569, 0.7559], ["O", 0.6209, 0.8123, 0.746], ["O", 0.1342, 0.0142, 0.9142], ["O", 0.1343, 0.301, 0.9607], ["O", 0.8495, 0.189, 0.9621], ["Ti", 0.4956, 0.857, 0.9348], ["Ti", 0.7301, 0.7487, 0.764], ["Ti", 0.8946, 0.4668, 0.7815], ["O", 0.0474, 0.6342, 0.6912], ["O", 0.1317, 0.2874, 0.6431], ["O", 0.0407, 0.0094, 0.9608], ["Ti", 0.6522, 0.1821, 0.8973], ["O", 0.9257, 0.3196, 0.7833], ["Ta", 0.1711, 0.67, 0.9332], ["O", 0.1545, 0.4608, 0.6904], ["O", 0.8822, 0.4801, 0.7426], ["O", 0.6975, 0.4081, 0.7899], ["O", 0.6503, 0.154, 0.8577], ["O", 0.5083, 0.2459, 0.7466], ["O", 0.4228, 0.8862, 0.8238], ["O", 0.1316, 0.799, 0.9607], ["O", 0.5367, 0.5168, 0.9606], ["Ti", 0.4316, 0.7301, 0.746], ["O", 0.6859, 0.0484, 0.6939], ["O", 0.4963, 0.972, 0.9619], ["O", 0.8476, 0.3262, 0.6879], ["Ti", 0.1689, 0.1718, 0.9348], ["O", 0.5356, 0.2654, 0.903], ["O", 0.1405, 0.3561, 0.8067], ["O", 0.4151, 0.3724, 0.7925], ["O", 0.6672, 0.3214, 0.6442], ["O", 0.3306, 0.5807, 0.8778], ["O", 0.6333, 0.3265, 0.9602], ["O", 0.858, 0.3981, 0.8284], ["Ti", 0.3544, 0.2008, 0.7197], ["O", 0.8354, 0.8053, 0.9133], ["Ti", 0.2052, 0.4006, 0.888], ["Ti", 0.8771, 0.4918, 0.7037], ["O", 0.3305, 0.334, 0.9075], ["O", 0.514, 0.4666, 0.6457], ["O", 0.6991, 0.8424, 0.6436], ["O", 0.3219, 0.3617, 0.854], ["Ti", 0.3203, 0.4257, 0.8171], ["Ti", 0.0154, 0.3355, 0.6661], ["O", 0.6643, 0.6475, 0.7972], ["O", 0.8375, 0.716, 0.961], ["O", 0.8335, 0.2922, 0.9098], ["O", 0.6345, 0.8125, 0.9615], ["Ti", 0.5137, 0.3501, 0.9399], ["O", 0.8467, 0.8268, 0.8422], ["O", 0.8426, 0.6892, 0.6448], ["O", 0.0554, 0.6241, 0.79], ["O", 0.0599, 0.2297, 0.9119], ["O", 0.5462, 0.3218, 0.8467], ["O", 0.9216, 0.8454, 0.7626], ["O", 0.2091, 0.04, 0.6905], ["O", 0.9995, 0.9906, 0.6448], ["Ti", 0.6651, 0.2871, 0.8256], ["O", 0.5851, 0.8443, 0.8552], ["O", 0.6122, 0.1342, 0.8035], ["O", 0.3192, 0.6894, 0.9603], ["O", 0.8303, 0.8746, 0.6993], ["O", 0.3299, 0.8662, 0.6921], ["Ta", 0.672, 0.741, 0.8336], ["O", 0.3346, 0.7875, 0.7695], ["Ti", 0.8383, 0.8353, 0.6606], ["Ti", 0.2833, 0.4466, 0.721], ["Ta", 0.0028, 0.842, 0.9328], ["O", 0.8798, 0.0961, 0.7458], ["O", 0.72, 0.4924, 0.6925], ["Ti", 0.3769, 0.7138, 0.8511], ["O", 0.0628, 0.1083, 0.7883], ["O", 0.4102, 0.6161, 0.8221], ["O", 0.6769, 0.8887, 0.8037], ["O", 0.2207, 0.0812, 0.7453], ["O", 0.3264, 0.7942, 0.9121], ["O", 0.4777, 0.2031, 0.688], ["O", 0.2966, 0.1471, 0.6428], ["Ta", 0.6623, 0.6894, 0.9337], ["Ti", 0.5773, 0.3803, 0.6685], ["O", 0.2689, 0.2912, 0.694], ["Ti", 0.1581, 0.1507, 0.6679], ["Ti", 0.0147, 0.2238, 0.7692], ["O", 0.1819, 0.9155, 0.7992], ["O", 0.8226, 0.1769, 0.6427]]}, "definitions": "The barrier for holes is the channel's valence edge less the insulator's, and that for electrons is the insulator's conduction edge less the channel's. By our own rule, the glass's valence edge passes over one filled level for every 20 anions, which in oxides usually puts it 0.2 to 0.7 eV under the highest, and with nitrogen can put it further. Its conduction edge passes over up to as many empty levels that are spread over fewer than ten atoms.", "run_times": ["r²SCAN and HSE06 on the channel's crystal (4 atoms): 11 s on 16 vCPUs (Intel Xeon).", "melt, quench and vibrations of the glass with PET-MAD, 6 runs (104 atoms): 1,724 to 2,009 s each on 4 vCPUs (AMD EPYC).", "r²SCAN relaxation of the glass in the DFT code, 6 runs (104 atoms): 278 to 1,046 s each on 16 vCPUs (AMD EPYC, Intel Xeon).", "levels of the glass in the DFT code, once with HSE06 and twice with dielectric-dependent PBE0, 6 runs (104 atoms): 408 to 972 s each on 16 vCPUs (AMD EPYC, Intel Xeon).", "melt and quench of the insulator on the channel with PET-MAD, 10 runs (284 atoms): 554 to 1,378 s each on 16 vCPUs (AMD EPYC, Intel Xeon).", "r²SCAN relaxation of the stack in the DFT code, 10 runs (374 atoms): 378 to 1,864 s each on 16 vCPUs (Intel Xeon)."]}